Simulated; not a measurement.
{"formula": "TiMnRu2", "space_group": "P4/mmm", "property": "optical response and colour of a metal", "method": {"name": "r²SCAN", "program": "dft", "known_error": "In our tests on 21 metals, its reflectance near 633 nm missed the measured one by 4 percentage points in the median, but by 19 to 28 in copper, TiN and AuAl₂, and in an earlier test by 38 in VN."}, "notes": ["The spectrum is that of independent particles, without local fields or spin–orbit coupling. The free electrons' damping isn't calculated, but taken as 0.1 eV. The transitions between bands are smeared by 0.1 eV, and their lifetimes, which would smooth peaks and dips, are left out.", "A reflectance is a flat surface's at normal incidence, and the colour is that of its mirror reflection in daylight. They and ε are means over polarisations. The film is free-standing and has that mean ε, and the sunlight is AM1.5G. The sphere is far smaller than the wavelength, and a value for a range is a mean over photon energy.", "These are the figures of the magnetic order that is given, and can change much with that order. The plasma energy and colour can be far off if the moments are false.", "The lowest plasmon is taken as the first energy at which ε₁ rises through zero with an ε₂ under 2, or under 5 if that zero is sharp. The strongest peak of energy loss can lie far higher. Over 8 eV ε₁ often grazes zero, so the plasmon can be many eV wide, and another zero could have counted. Its energy hasn't been tested against measurement.", "The remaining notes are on the crystal's structure and ground state.", "r²SCAN can give a metal moments that are too large, or that the real one lacks, and can choose the wrong order."], "structure": {"cell": {"a": 4.259, "c": 3.064}, "sites": [["Ti", "1a", 0, 0, 0], ["Mn", "1c", 0.5, 0.5, 0], ["Ru", "2e", 0, 0.5, 0.5]], "relaxed_in": "r²SCAN", "starting_structure": "a calculated one from the Alexandria database"}, "values": {"unscreened_plasma_energy_of_free_electrons_eV": 4.75, "least_unscreened_plasma_energy_over_polarisations_eV": 4.67, "polarisation_of_plasmon_and_onset": "none, as they are those of the mean ε", "lowest_plasmon_eV": 10.43, "interband_onset_eV": null, "reflectance_percent": {"450 nm": 64, "550 nm": 59, "633 nm": 56, "650 nm": 55}, "permittivity_at_633_nm": {"ε1": 17, "ε2": 30}, "interband_ε2": {"0.5 eV": 59, "0.75 eV": 35, "1 eV": 26, "1.25 eV": 28, "1.5 eV": 24, "2 eV": 30, "3 eV": 26, "5 eV": 14}, "colour_CIELAB": {"L*": 81, "a*": -2, "b*": -5, "C*": 5}, "sunlight_absorbed_by_an_opaque_piece_percent": 41, "daylight_through_a_10_nm_film_percent": 11, "width_of_hyperbolic_range_eV": 0.0, "absorption_of_a_small_sphere_in_water_um2_per_um3": {"400 to 700 nm": 7.1, "700 to 1350 nm": 4.2}, "mean_interband_ε2_from_800_to_2500_nm": 32}, "ground_state": {"method": "r²SCAN", "program": "dft", "energy_above_hull_meV_per_atom": 0, "magnetic_order": "ferromagnetic"}, "notes_on_the_results": {"notes": ["The free electrons' plasma energy is 4.75 eV (4.7 across c and 4.9 along c). The mean ε₁ first rises through zero at 0.96 eV, but with an ε₂ of 28 that is too damped to count as a plasmon. The lowest zero that is sharp, or has little loss, is the plasmon at 10.43 eV.", "Up to 8 eV, the mean ε₂ of the transitions between bands has a local peak of 41 at 2.5 eV. It is already over 1 at 0.3 eV, the lowest energy that is looked at, so no onset is given. A clear window, in which it stays under 1 just above the plasmon, is looked for only where the plasmon lies under 5 eV.", "At 633 nm, depending on the polarisation, it reflects 55% across c and 57% along c, a contrast of 3 points by the unrounded values.", "The absorption of a small sphere of it in water has no strong, clear peak between 0.5 and 5 eV, but rises to 36 μm² per μm³ by 5 eV. The sphere's plasmon needs ε₁ near −3.5 and a small ε₂."]}, "run_times": {"this_property": ["r²SCAN single point with independent-particle optics (4 atoms, 3,744 k-points, 1,872-point k-mesh for the optics, 70 bands, k·p interpolation between the k-points, spin-polarised): 99 s on 4 vCPUs (AMD EPYC)."]}}